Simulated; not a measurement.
{"formula": "Cu2HgSiTe4", "space_group": "I-42m", "property": "self-trapping of a carrier as a small polaron", "of": {"carrier": "electron"}, "method": {"name": "r²SCAN+rVV10 supercell at one k-point, searched from several distortions in PBEsol, with the carrier's self-interaction avoided by taking its energy from an orbital of the distorted, neutral cell and its forces from a run with a twentieth of it", "program": "VASP 6.6.1, with our DFT code for the permittivities", "known_error": "In 34 cases in oxides and halides, of which only three were free holes, it agreed with measurement on whether a carrier traps itself."}, "notes": ["A starting distortion around a single atom was calculated for Hg and Si, and for no other element.", "The values leave out spin–orbit coupling.", "The remaining notes are on the crystal's structure and ground state.", "The ground state's two gaps alone don't show whether spin–orbit coupling has inverted the bands.", "r²SCAN+rVV10 puts Cu's and Ag's filled d levels too high, so such a compound's gap is typically 0.6 to 1.1 eV too narrow, and can close.", "With spin–orbit coupling a gap in r²SCAN+rVV10 is usually too narrow, unless the bands are inverted, so it needn't be nearer the real one than the gap without."], "values": {"trapping_energy_eV": 0.0}, "structure": {"cell": {"a": 6.116, "c": 11.78}, "sites": [["Cu", "4d", 0, 0.5, 0.25], ["Hg", "2a", 0, 0, 0], ["Si", "2b", 0, 0, 0.5], ["Te", "8i", 0.2295, 0.2295, 0.3646]], "relaxed_in": "r²SCAN+rVV10", "starting_structure": "a calculated one from the Materials Project"}, "ground_state": {"method": "r²SCAN+rVV10", "program": "our DFT code", "energy_above_hull_meV_per_atom": 0, "magnetic_order": "none"}, "notes_on_the_results": {"notes": ["The supercell has 48 atoms, and its images lie 11.3 Å apart. In that cell, at one mean-value k-point, away from Γ, VASP relaxed two starting distortions with PBEsol, in which none bound the electron, and then the likeliest of them with r²SCAN+rVV10. In r²SCAN+rVV10, at that k-point, the undistorted cell's lowest empty orbital is 45% on Te, 42% on Hg and 8% on Si, counting only what lies within spheres about the atoms, which would miss much of it if it is s-like.", "No self-trapped electron was found. From the likeliest starting structure it spread too far to count as localised in both functionals, even when the forces that it exerts on the atoms were artificially increased. So the trapping energy is given as 0. A large polaron, wider than the cell, isn't ruled out."]}, "run_times": {"this_property": ["Our DFT code, r²SCAN single point, 2 runs (8 atoms): 7 s (75 k-points) and 16 s (200 k-points) on 4 vCPUs (AMD EPYC).", "Our DFT code, r²SCAN single point with band energies, 3 runs (8 atoms, 5×5×5 k-mesh): from 11 s (bands at 3 k-points) to 19 s (bands at 70 k-points) on 4 vCPUs (AMD EPYC), summing to 43 s.", "Our DFT code, r²SCAN DFPT permittivity and Born charges with their ground state (8 atoms, 75 k-points): 3.9 min on 16 vCPUs (AMD EPYC).", "Our DFT code, r²SCAN DFPT Γ-point phonons with their ground state (8 atoms, 75 k-points): 12 min on 16 vCPUs (AMD EPYC).", "pydefect, finite-size charge corrections: 3 s on 4 vCPUs (AMD EPYC)."]}}